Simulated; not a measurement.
{"formula": "Ca3Cu3(PO4)4", "space_group": "P2_1/c", "property": "dielectric response", "method": {"name": "r²SCAN finite displacements for the vibrations and the Born charges, by forces and Berry phases, and HSE06 perturbation theory for the electronic permittivity, at 0 K, in its magnetic order", "program": "dft", "known_error": "In our tests of this method on magnetic insulators in which HSE06 gave a value, most of them with a U, the electronic permittivity was typically 5% from the measured one (12 crystals, whose mean errors reached 10%), and the static one typically 7% (15, many measured at room temperature, whose mean errors reached 21%)."}, "notes": ["Perturbation theory here doesn't take r²SCAN with spin, so the electronic permittivity is HSE06's, on the same structure.", "The indices and the reflectance, at normal incidence, hold well below the gap and above the vibrations, and the polarisability is by Clausius and Mossotti's relation. A single permittivity is a mean over directions, and the single index and the reflectance follow from the mean electronic permittivity. The principal indices are listed lowest first, and the birefringence is their spread.", "Tensors have x along a and y in the plane of a and b, and a Born tensor is that of the atom at its site's listed position, with a row for each direction of the field. An element's sites are numbered in the structure's order.", "The listed frequencies are harmonic, at Γ and transverse, with each degenerate set given once. Stability away from Γ wasn't calculated.", "The remaining notes are on the crystal's structure and ground state.", "r²SCAN can choose the wrong magnetic order, or give one to a crystal that really has none."], "caution": "Some of these results are doubtful; see the notes after them.", "structure": {"cell": {"a": 8.914, "b": 4.893, "c": 16.543, "beta": 118.17}, "sites": [["Ca", "2a", 0, 0, 0], ["Ca", "4e", 0.3039, 0.0366, 0.2653], ["Cu", "2d", 0.5, 0, 0.5], ["Cu", "4e", 0.2049, 0.5288, 0.3803], ["P", "4e", 0.0359, 0.5167, 0.16], ["P", "4e", 0.4375, 0.51, 0.5938], ["O", "4e", 0.0327, 0.6717, 0.6433], ["O", "4e", 0.0925, 0.1435, 0.601], ["O", "4e", 0.1399, 0.5728, 0.8518], ["O", "4e", 0.1767, 0.0364, 0.7608], ["O", "4e", 0.2641, 0.5569, 0.5089], ["O", "4e", 0.4276, 0.1911, 0.9183], ["O", "4e", 0.4364, 0.599, 0.6808], ["O", "4e", 0.5025, 0.7098, 0.8998]], "relaxed_in": "r²SCAN", "starting_structure": "a measured one from the Crystallography Open Database"}, "values": {"static_permittivity": null, "electronic_permittivity": 2.9, "ionic_permittivity": null, "refractive_index": 1.7, "principal_refractive_indices": [1.657, 1.714, 1.734], "birefringence": 0.077, "reflectance_below_the_gap": 0.068, "electronic_polarisability_Å3_per_formula_unit": 29.4, "static_permittivity_tensor": null, "electronic_permittivity_tensor": [[2.75, 0, -0.01], [0, 2.94, 0], [-0.01, 0, 3.01]], "born_charges_e": [{"site": "Ca1", "mean": 2.63, "tensor": [[2.79, -0.2, -0.59], [0.22, 2.28, -0.06], [-0.41, 0.41, 2.81]]}, {"site": "Ca2", "mean": 2.51, "tensor": [[2.52, -0.08, -0.03], [0.26, 2.44, 0], [-0.1, 0.2, 2.57]]}, {"site": "Cu1", "mean": 1.85, "tensor": [[1.09, -0.16, -0.1], [-0.11, 2.55, 0.07], [-0.15, -0.05, 1.92]]}, {"site": "Cu2", "mean": 2.12, "tensor": [[1.85, -0.19, 0.3], [0.15, 2.15, 0.02], [0.29, -0.17, 2.38]]}, {"site": "P1", "mean": 3.59, "tensor": [[3.35, -0.23, 0.13], [0.85, 3.71, 0.09], [0.7, -0.36, 3.71]]}, {"site": "P2", "mean": 3.62, "tensor": [[3.58, -0.24, -0.09], [0.43, 3.72, -0.08], [0.39, 0.24, 3.58]]}, {"site": "O1", "mean": -1.89, "tensor": [[-1.53, -0.07, -0.09], [0.14, -2.69, -0.32], [-0.14, -0.35, -1.44]]}, {"site": "O2", "mean": -1.76, "tensor": [[-1.52, -0.47, 0.44], [-0.19, -1.76, 0.39], [0.35, 0.52, -2.0]]}, {"site": "O3", "mean": -1.76, "tensor": [[-2.25, -0.32, -0.18], [-0.68, -1.91, -0.25], [-0.48, -0.22, -1.13]]}, {"site": "O4", "mean": -1.72, "tensor": [[-1.12, -0.19, -0.4], [0.03, -1.34, -0.08], [-0.5, -0.23, -2.71]]}, {"site": "O5", "mean": -1.74, "tensor": [[-1.81, -0.01, -0.46], [-0.06, -0.96, 0.01], [-0.59, 0.15, -2.46]]}, {"site": "O6", "mean": -1.73, "tensor": [[-1.89, 0.26, -0.04], [0.65, -1.99, -0.34], [-0.25, -0.23, -1.3]]}, {"site": "O7", "mean": -1.79, "tensor": [[-1.87, 0.02, 0.72], [-0.06, -1.32, -0.22], [0.63, -0.31, -2.18]]}, {"site": "O8", "mean": -1.7, "tensor": [[-1.25, -0.56, 0.03], [-0.4, -2.46, 0.07], [-0.02, 0.08, -1.38]]}], "infrared_active_frequencies_cm-1": [50, 52, 87, 92, 98, 101, 105, 117, 118, 122, 125, 129, 140, 145, 153, 162, 163, 164, 168, 185, 189, 190, 195, 198, 209, 211, 219, 238, 240, 254, 258, 270, 276, 276, 283, 288, 291, 292, 297, 315, 329, 331, 343, 381, 382, 402, 423, 426, 428, 468, 485, 535, 538, 542, 549, 560, 563, 565, 572, 585, 589, 618, 620, 637, 640, 899, 904, 948, 949, 956, 957, 971, 985, 987, 992, 1038, 1059, 1111, 1115, 1122, 1162], "permittivity_that_each_adds": null, "other_optical_frequencies_cm-1": [72, 85, 89, 95, 106, 118, 129, 133, 135, 145, 157, 159, 160, 167, 176, 177, 189, 193, 194, 207, 211, 214, 221, 235, 250, 252, 274, 281, 282, 293, 303, 305, 318, 319, 354, 357, 398, 410, 412, 424, 465, 483, 492, 495, 544, 546, 555, 561, 568, 576, 602, 606, 610, 617, 621, 630, 895, 897, 948, 948, 958, 960, 973, 990, 994, 1035, 1045, 1049, 1132, 1135, 1153, 1154], "highest_polar_longitudinal_frequency_cm-1": 1186}, "ground_state": {"method": "r²SCAN", "program": "dft", "energy_above_hull_meV_per_atom": 0, "magnetic_order": "ferrimagnetic", "kind_of_order_is_decided_in_this_method": false}, "notes_on_the_results": {"notes": ["The static permittivity is too unsure to count as a result. A polar vibration, at 50 cm⁻¹, is too near zero to tell whether the crystal would distort, since for such a vibration a real frequency under 60 cm⁻¹ can't be told from an imaginary one. As calculated, the static permittivity would be 14.3 along b, and from 7.27 to 13.6 in the plane of a and c, with a mean of 11.7. The polar vibrations' mean frequency, weighted by what each adds and taken over inverse squares, is only roughly 82 cm⁻¹.", "The lowest optical vibration's kinetic energy is 54% O, 25% Cu and 12% Ca, and the highest one's 58% O and 42% P.", "Where the gap without exact exchange is narrow or closed, as it is here, HSE06's electronic permittivity can be far off.", "The structure's symmetry forbids piezoelectricity.", "For comparison, the crystal was relaxed again and calculated wholly in PBEsol, with a U of 7 eV on Cu. Its volume there is 0.1% smaller. Its gap on the k-mesh is then 1.84 eV. That gives a mean electronic permittivity of 3.47 and a static one of 12.6, with the lowest vibration at 48 cm⁻¹. That relaxation, and any run in PBEsol with phonons or Berry phases, count in this record's times, but not in its values.", "The remaining notes are on the crystal's structure and ground state.", "The magnetic order is undecided, since the lowest states are too close to rank with confidence.", "Without a U, the gap in r²SCAN of a compound with moments on an open d shell can be several times too narrow."]}, "run_times": {"this_property": ["r²SCAN finite-difference Γ-point phonons with their ground state (52 atoms, 40 k-points, spin-polarised): 34 min on 16 vCPUs (AMD EPYC).", "r²SCAN single point with Berry-phase polarisation, 79 runs (52 atoms, 120 k-points, spin-polarised): 59 s to 7.6 min each on 16 vCPUs, summing to 4.4 h.", "HSE06 single point (52 atoms, 16 k-points, spin-polarised): 95 s on 16 vCPUs (AMD EPYC).", "HSE06 DFPT permittivity and Born charges with their ground state (52 atoms, 16 k-points, further k-points of its own for the field's response, spin-polarised): 45 min on 32 vCPUs (Intel Xeon).", "PBEsol+U single point, 3 runs (52 atoms, spin-polarised): from 13 s to 33 s (both of those: 16 k-points) on 16 vCPUs, summing to 74 s.", "PBEsol+U search for the lowest filling of the orbitals (52 atoms, 6 k-points, spin-polarised, light settings): 1.8 min on 4 vCPUs (Intel Xeon).", "PBEsol+U relaxation (52 atoms, 16 k-points, spin-polarised, 6 steps): 33 s on 16 vCPUs (AMD EPYC).", "PBEsol+U single point with band energies, 3 runs (52 atoms, 60 k-points, spin-polarised): from 28 s (bands at 8 k-points) to 67 s (bands at 57 k-points) on 16 vCPUs (AMD EPYC), summing to 2.3 min.", "PBEsol+U DFPT Γ-point phonons, permittivity and Born charges with their ground state (52 atoms, 24 k-points, further k-points of its own for the field's response, spin-polarised): 9.1 min on 16 vCPUs (AMD EPYC).", "Together these used 107 vCPU-hours."]}}